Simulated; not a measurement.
{"material": "amorphous Al₂Sn₂O₇ on monolayer WSe₂", "family": "amorphous insulators on monolayer channels", "design": {"channel": "WSe2", "host": "Sn", "guest": "Al", "share": 0.5, "nitrogen": 0}, "what": "one periodic stack of amorphous Al₂Sn₂O₇ and monolayer WSe₂, with two interfaces", "formula": "Al24Sn24W12H8O88Se24", "method": "A stack is periodic, with one perfect trigonal prismatic sheet of 12 formula units between the two faces of a film of the insulator. The film was melted and quenched alone by the learned potential PET-MAD, with every mass set to 25 u, and four hydrogens on each face, which extra anions balance (two H₂O in an oxide). Restraints kept it within 21 Å, the anions apart, and each hydrogen on an anion near its face. That potential, with D3's dispersion, laid the sheet on the film and set the stack's height. Then r²SCAN+rVV10 relaxed its atoms for up to about eight steps at Γ, and r²SCAN at one other k-point lined up the sheet and the film's middle by the potentials at their atoms. The insulator's edges are medians over 6 cells of the glass alone, which PET-MAD quenched and r²SCAN relaxed. They are from PBE0 with 1/ε∞ of exact exchange, in one snapshot of PET-MAD's zero-point and 300 K vibrations. The sheet is cut from the 2H crystal, as r²SCAN+rVV10 relaxes that. Its edges are the free sheet's in HSE06, each moved as spin–orbit coupling moves r²SCAN's. The code is our DFT code, but for the crystal, the spin–orbit shifts and the glass's ε∞, which are VASP's.", "check_against_measurements": {"summary": "This method failed its check, against 20 barriers for holes by photoemission on MoS₂ and WS₂ of one or more layers. A change of insulator was 1.31 eV off (root mean square), where 0.5 was allowed and predicting no change gives 1.28. The values were 1.0 eV off, and the worst, one each of TiO₂ and ZnO, 2.5 eV. Three changes of channel on silica were 0.95 eV off, against 0.57. Six conduction edges by internal photoemission were from 0.4 eV too low to 1.4 eV too high. These figures are from before hydrogen was tethered to the anions in the melt. The channel's gap, which the barrier for electrons subtracts, is unchecked, as are the density, the permittivity and the bonds.", "properties": {}}, "caveats": ["The barriers rest on the dipoles of the film's faces, which the potential and the assumed amount of hydrogen set, and the standard errors leave that out. The potential feels no long-range field, and nothing keeps a film unpolarised. So a stack's barriers are for the film's middle, between faces whose own can differ by 2 eV. An insulator that is grown on a sheet may meet it quite differently, and its screening of the sheet's gap isn't included.", "A stack has a gap if r²SCAN gives it over 0.3 eV at its one k-point. The others are averaged in, and the mean is unsound if they are the majority.", "By our own rule, a cell is partly crystallised if its cations' strongest Bragg peak is over half a perfect crystal's. Glassy ones have 0.15 to 0.4 of it, and some lie between.", "The hybrid's gaps of these glasses can miss those of real films by about 2 eV either way. Silica's is 9.9 eV against a measured 8.9 (Afanas'ev and Stesmans, 2000).", "The quick quench leaves defects in some films, such as molecules of water, or silicon with under four anions."], "this_stack": {"electron_barrier_ev": -1.263, "hole_barrier_ev": 3.838, "r2scan_gap_at_one_k_point_ev": 0.587}, "mean_of_all_stacks": {"electron_barrier_ev": -1.092, "hole_barrier_ev": 3.667, "percent_with_a_gap": 81.25}, "partly_crystallised": false, "strongest_bragg_peak_of_the_cations": 0.254, "closest_pair_across_without_hydrogen": {"atoms": "Se–O", "angstrom": 3.08}, "hydrogens_on_no_anion": 0, "quench_ps": 15.0, "structure_from_learned_potential": {"lattice_angstrom": [[11.424, 0.0, 0.0], [-5.712, 9.894, 0.0], [0.0, 0.0, 25.268]], "sites_fractional": [["W", 0.1485, 0.6731, 0.0604], ["Se", 0.8143, 0.3392, 0.9952], ["Se", 0.8137, 0.3384, 0.1252], ["W", 0.3132, 0.0053, 0.0613], ["Se", 0.9815, 0.6726, 0.9946], ["Se", 0.9818, 0.6724, 0.1262], ["W", 0.1485, 0.1726, 0.0608], ["Se", 0.8161, 0.8402, 0.9944], ["Se", 0.8148, 0.8394, 0.1262], ["W", 0.3151, 0.5061, 0.0599], ["Se", 0.9828, 0.1727, 0.9949], ["Se", 0.9815, 0.1734, 0.1265], ["W", 0.482, 0.8416, 0.0596], ["Se", 0.1483, 0.5057, 0.9945], ["Se", 0.1488, 0.5061, 0.1258], ["W", 0.4811, 0.3402, 0.0616], ["Se", 0.1489, 0.0067, 0.9945], ["Se", 0.1472, 0.0056, 0.1271], ["W", 0.6494, 0.6735, 0.06], ["Se", 0.3158, 0.339, 0.9951], ["Se", 0.3144, 0.3409, 0.1267], ["W", 0.8151, 0.0063, 0.0605], ["Se", 0.4821, 0.6732, 0.9941], ["Se", 0.482, 0.6753, 0.1241], ["W", 0.6466, 0.1715, 0.0607], ["Se", 0.3143, 0.8405, 0.9945], ["Se", 0.3151, 0.8387, 0.1264], ["W", 0.8147, 0.5068, 0.0606], ["Se", 0.4784, 0.1725, 0.9966], ["Se", 0.4811, 0.1726, 0.1272], ["W", 0.9821, 0.8397, 0.0605], ["Se", 0.6475, 0.505, 0.9948], ["Se", 0.649, 0.5079, 0.1266], ["W", 0.9821, 0.339, 0.0603], ["Se", 0.6495, 0.0076, 0.9943], ["Se", 0.6479, 0.0059, 0.1264], ["O", 0.6761, 0.4303, 0.3856], ["O", 0.1173, 0.3616, 0.6744], ["O", 0.532, 0.5461, 0.7528], ["O", 0.0381, 0.564, 0.7286], ["O", 0.6049, 0.1746, 0.8947], ["O", 0.5484, 0.7861, 0.299], ["O", 0.1335, 0.4217, 0.4955], ["Sn", 0.6694, 0.2237, 0.552], ["Al", 0.6935, 0.8657, 0.3454], ["O", 0.4737, 0.5504, 0.2306], ["Al", 0.0429, 0.0134, 0.3517], ["O", 0.6136, 0.7551, 0.7058], ["Sn", 0.7015, 0.4419, 0.795], ["Sn", 0.7567, 0.4487, 0.4626], ["Al", 0.8919, 0.9997, 0.4364], ["O", 0.2877, 0.4897, 0.754], ["O", 0.5936, 0.847, 0.5056], ["O", 0.0699, 0.9024, 0.5082], ["O", 0.1137, 0.697, 0.5288], ["O", 0.8453, 0.98, 0.7536], ["Al", 0.2692, 0.4592, 0.6361], ["O", 0.801, 0.6188, 0.7526], ["Al", 0.2053, 0.3169, 0.731], ["O", 0.3766, 0.7718, 0.5857], ["O", 0.5061, 0.9536, 0.8281], ["O", 0.3161, 0.7246, 0.4722], ["Sn", 0.3841, 0.0015, 0.6306], ["O", 0.1675, 0.6406, 0.3105], ["Sn", 0.6665, 0.2004, 0.7229], ["O", 0.2447, 0.2679, 0.4355], ["O", 0.6673, 0.7485, 0.5788], ["Sn", 0.0717, 0.8192, 0.5784], ["Al", 0.8313, 0.8378, 0.6154], ["Al", 0.1286, 0.0357, 0.6681], ["O", 0.1406, 0.5414, 0.8327], ["Sn", 0.97, 0.6988, 0.7024], ["O", 0.8463, 0.6433, 0.4327], ["O", 0.8162, 0.4271, 0.5397], ["Al", 0.2477, 0.1666, 0.8413], ["Sn", 0.1452, 0.7727, 0.3506], ["O", 0.829, 0.2542, 0.6819], ["O", 0.284, 0.0558, 0.4605], ["O", 0.3683, 0.8622, 0.6845], ["O", 0.0979, 0.9031, 0.7148], ["O", 0.5602, 0.0411, 0.5901], ["O", 0.8326, 0.1164, 0.4263], ["O", 0.1424, 0.5469, 0.6134], ["Sn", 0.9884, 0.4317, 0.6676], ["Al", 0.1677, 0.9184, 0.7794], ["O", 0.7179, 0.0349, 0.3201], ["O", 0.8808, 0.5292, 0.6478], ["Al", 0.4886, 0.8424, 0.4536], ["O", 0.8116, 0.1784, 0.5415], ["Sn", 0.2253, 0.6031, 0.5367], ["O", 0.5038, 0.1456, 0.6805], ["O", 0.0669, 0.2538, 0.7859], ["O", 0.1108, 0.0253, 0.8078], ["O", 0.3558, 0.6213, 0.6665], ["O", 0.3163, 0.2851, 0.7866], ["O", 0.4584, 0.9776, 0.4685], ["O", 0.8621, 0.3559, 0.4373], ["Sn", 0.2505, 0.8693, 0.4851], ["O", 0.4178, 0.2262, 0.3694], ["O", 0.5697, 0.4397, 0.8436], ["Sn", 0.4795, 0.3141, 0.6647], ["O", 0.3468, 0.9828, 0.7772], ["Al", 0.7807, 0.6019, 0.3659], ["Sn", 0.507, 0.5874, 0.3071], ["Sn", 0.3109, 0.3938, 0.4995], ["O", 0.338, 0.3681, 0.6729], ["Sn", 0.9793, 0.4836, 0.3039], ["O", 0.6134, 0.001, 0.7285], ["O", 0.4997, 0.0991, 0.2803], ["Al", 0.7194, 0.9321, 0.7081], ["Al", 0.2992, 0.5933, 0.807], ["O", 0.8688, 0.7165, 0.5748], ["O", 0.2551, 0.2227, 0.5346], ["Sn", 0.5152, 0.9592, 0.3252], ["Sn", 0.4631, 0.1351, 0.4294], ["O", 0.7528, 0.9485, 0.6363], ["O", 0.4062, 0.7361, 0.7705], ["O", 0.0447, 0.9835, 0.4211], ["Al", 0.2711, 0.7102, 0.6461], ["O", 0.3454, 0.5037, 0.8518], ["O", 0.1599, 0.169, 0.3316], ["O", 0.7751, 0.3282, 0.3084], ["O", 0.8335, 0.7546, 0.6741], ["Al", 0.4446, 0.6317, 0.7247], ["O", 0.3702, 0.4558, 0.3511], ["Sn", 0.5876, 0.8749, 0.5846], ["Al", 0.4401, 0.9014, 0.7546], ["O", 0.8681, 0.9488, 0.362], ["Al", 0.0269, 0.5797, 0.8001], ["Al", 0.4398, 0.4471, 0.8089], ["O", 0.3599, 0.1218, 0.8659], ["Al", 0.161, 0.1091, 0.4808], ["O", 0.4609, 0.5692, 0.4713], ["Sn", 0.1251, 0.3488, 0.8558], ["O", 0.1068, 0.7861, 0.4258], ["O", 0.9548, 0.3107, 0.8913], ["O", 0.9987, 0.3431, 0.3428], ["O", 0.8691, 0.4625, 0.825], ["O", 0.6038, 0.1447, 0.3788], ["O", 0.2967, 0.1161, 0.6449], ["Al", 0.68, 0.6369, 0.7088], ["O", 0.0797, 0.7491, 0.7956], ["Al", 0.9681, 0.813, 0.4527], ["O", 0.9314, 0.6286, 0.3331], ["O", 0.1307, 0.7598, 0.6438], ["Sn", 0.9439, 0.2615, 0.4832], ["O", 0.665, 0.5282, 0.5154], ["O", 0.0013, 0.1178, 0.4877], ["O", 0.8138, 0.8337, 0.4658], ["Sn", 0.8115, 0.2126, 0.3638], ["Al", 0.2942, 0.2873, 0.3684], ["Al", 0.0104, 0.0789, 0.7687], ["O", 0.1101, 0.1412, 0.7107], ["O", 0.0171, 0.9507, 0.6151], ["O", 0.9708, 0.478, 0.2258], ["O", 0.5942, 0.2596, 0.484], ["Al", 0.4707, 0.0907, 0.8313], ["O", 0.6367, 0.3678, 0.7206], ["O", 0.2778, 0.9463, 0.5639], ["Sn", 0.6434, 0.6907, 0.5016], ["O", 0.5915, 0.3132, 0.5985], ["O", 0.6142, 0.5217, 0.649], ["O", 0.5755, 0.8613, 0.3952], ["O", 0.3435, 0.9031, 0.364], ["O", 0.6905, 0.6875, 0.3448], ["Sn", 0.742, 0.5188, 0.5917], ["O", 0.5806, 0.4351, 0.2851], ["O", 0.1765, 0.2268, 0.8882], ["O", 0.3193, 0.4988, 0.5679], ["Sn", 0.5809, 0.2755, 0.3214], ["O", 0.1047, 0.9143, 0.3161], ["O", 0.6224, 0.2207, 0.7976], ["H", 0.4669, 0.624, 0.2152], ["H", 0.8859, 0.3988, 0.2175], ["H", 0.1883, 0.9877, 0.3017], ["H", 0.5617, 0.4285, 0.2475], ["H", 0.9247, 0.3666, 0.8732], ["H", 0.6948, 0.2189, 0.8794], ["H", 0.586, 0.2462, 0.9036], ["H", 0.5929, 0.9645, 0.8364]]}, "structure_after_r2scan": {"lattice_angstrom": [[11.424, 0.0, 0.0], [-5.712, 9.894, 0.0], [0.0, 0.0, 25.268]], "sites_fractional": [["W", 0.1439, 0.69, 0.0608], ["Se", 0.8097, 0.3567, 0.9952], ["Se", 0.8089, 0.3559, 0.126], ["W", 0.3084, 0.0227, 0.0619], ["Se", 0.977, 0.6909, 0.995], ["Se", 0.9776, 0.6901, 0.1272], ["W", 0.1443, 0.1906, 0.0618], ["Se", 0.8108, 0.8576, 0.9955], ["Se", 0.8105, 0.8568, 0.1278], ["W", 0.3097, 0.5231, 0.0609], ["Se", 0.9778, 0.1894, 0.9958], ["Se", 0.9774, 0.1914, 0.1279], ["W", 0.4769, 0.8589, 0.061], ["Se", 0.1436, 0.5229, 0.9944], ["Se", 0.1442, 0.5239, 0.127], ["W", 0.4771, 0.3594, 0.0623], ["Se", 0.1435, 0.0243, 0.9953], ["Se", 0.143, 0.0234, 0.1281], ["W", 0.6444, 0.6905, 0.0614], ["Se", 0.3107, 0.3569, 0.9954], ["Se", 0.3099, 0.3582, 0.1281], ["W", 0.8105, 0.0237, 0.062], ["Se", 0.4774, 0.691, 0.9951], ["Se", 0.4765, 0.6921, 0.1258], ["W", 0.6425, 0.189, 0.0614], ["Se", 0.3102, 0.8582, 0.9948], ["Se", 0.3094, 0.8562, 0.1275], ["W", 0.81, 0.5243, 0.061], ["Se", 0.4745, 0.1917, 0.9973], ["Se", 0.4763, 0.1905, 0.1278], ["W", 0.9774, 0.8575, 0.0615], ["Se", 0.643, 0.5238, 0.995], ["Se", 0.6452, 0.5249, 0.1279], ["W", 0.9776, 0.3572, 0.061], ["Se", 0.6452, 0.0237, 0.9955], ["Se", 0.6431, 0.0236, 0.1279], ["O", 0.6775, 0.4259, 0.3872], ["O", 0.1161, 0.3574, 0.6731], ["O", 0.5315, 0.5415, 0.7515], ["O", 0.0369, 0.5551, 0.7267], ["O", 0.5953, 0.1556, 0.8939], ["O", 0.5483, 0.7822, 0.3006], ["O", 0.1351, 0.4183, 0.4946], ["Sn", 0.6734, 0.221, 0.554], ["Al", 0.6952, 0.8603, 0.3463], ["O", 0.4864, 0.5544, 0.2298], ["Al", 0.0453, 0.009, 0.3517], ["O", 0.6136, 0.7504, 0.7041], ["Sn", 0.7004, 0.4359, 0.7949], ["Sn", 0.7587, 0.4448, 0.4634], ["Al", 0.8941, 0.9963, 0.4364], ["O", 0.2876, 0.4859, 0.7528], ["O", 0.5946, 0.8431, 0.5065], ["O", 0.0725, 0.8995, 0.5085], ["O", 0.1142, 0.6928, 0.5285], ["O", 0.8466, 0.9741, 0.7519], ["Al", 0.2687, 0.4536, 0.6353], ["O", 0.7996, 0.6131, 0.7519], ["Al", 0.205, 0.3132, 0.7306], ["O", 0.3768, 0.7667, 0.5849], ["O", 0.5066, 0.9483, 0.8263], ["O", 0.3173, 0.7203, 0.4722], ["Sn", 0.3843, 0.9969, 0.6309], ["O", 0.1686, 0.6308, 0.3143], ["Sn", 0.6678, 0.1965, 0.7221], ["O", 0.2479, 0.2653, 0.4354], ["O", 0.6672, 0.7423, 0.5791], ["Sn", 0.0724, 0.8142, 0.5786], ["Al", 0.8325, 0.8337, 0.6152], ["Al", 0.1303, 0.0352, 0.6665], ["O", 0.1417, 0.5397, 0.8311], ["Sn", 0.9728, 0.6969, 0.7042], ["O", 0.8487, 0.6401, 0.4335], ["O", 0.8191, 0.4251, 0.5404], ["Al", 0.2475, 0.1621, 0.8401], ["Sn", 0.1467, 0.7653, 0.3518], ["O", 0.8219, 0.2518, 0.6752], ["O", 0.2866, 0.0527, 0.4611], ["O", 0.3714, 0.8575, 0.6836], ["O", 0.1019, 0.9032, 0.7122], ["O", 0.5604, 0.0357, 0.5894], ["O", 0.8337, 0.112, 0.427], ["O", 0.1427, 0.5426, 0.6117], ["Sn", 0.9873, 0.4275, 0.6651], ["Al", 0.172, 0.9176, 0.7767], ["O", 0.7195, 0.0302, 0.3212], ["O", 0.8835, 0.529, 0.6471], ["Al", 0.4897, 0.8374, 0.4542], ["O", 0.817, 0.1785, 0.5424], ["Sn", 0.226, 0.5991, 0.536], ["O", 0.5051, 0.1415, 0.6798], ["O", 0.0657, 0.2497, 0.7848], ["O", 0.1117, 0.0208, 0.8056], ["O", 0.3554, 0.6161, 0.6653], ["O", 0.3159, 0.2807, 0.7848], ["O", 0.4595, 0.9727, 0.4687], ["O", 0.8648, 0.353, 0.4379], ["Sn", 0.2524, 0.8661, 0.4857], ["O", 0.4203, 0.2223, 0.3706], ["O", 0.5688, 0.4353, 0.8423], ["Sn", 0.4809, 0.3107, 0.6648], ["O", 0.3493, 0.9783, 0.7752], ["Al", 0.7817, 0.5969, 0.3666], ["Sn", 0.51, 0.5837, 0.306], ["Sn", 0.313, 0.3905, 0.4991], ["O", 0.3378, 0.3632, 0.6719], ["Sn", 0.9797, 0.4771, 0.3044], ["O", 0.6157, 0.9976, 0.7266], ["O", 0.5011, 0.0927, 0.2818], ["Al", 0.72, 0.9272, 0.7071], ["Al", 0.3004, 0.589, 0.8065], ["O", 0.8698, 0.7129, 0.5738], ["O", 0.2581, 0.22, 0.5344], ["Sn", 0.517, 0.9529, 0.3258], ["Sn", 0.4661, 0.1319, 0.4307], ["O", 0.7542, 0.9445, 0.6355], ["O", 0.4081, 0.7311, 0.7694], ["O", 0.047, 0.98, 0.4214], ["Al", 0.2714, 0.7056, 0.6455], ["O", 0.344, 0.4971, 0.8504], ["O", 0.1616, 0.165, 0.3322], ["O", 0.7756, 0.3229, 0.3098], ["O", 0.8351, 0.7499, 0.6736], ["Al", 0.4444, 0.6265, 0.7235], ["O", 0.3753, 0.4522, 0.3508], ["Sn", 0.5863, 0.8681, 0.5854], ["Al", 0.4437, 0.8973, 0.7543], ["O", 0.8701, 0.9446, 0.3625], ["Al", 0.0278, 0.5744, 0.7979], ["Al", 0.439, 0.4422, 0.808], ["O", 0.3579, 0.1147, 0.8632], ["Al", 0.1633, 0.1052, 0.4808], ["O", 0.4632, 0.5664, 0.4715], ["Sn", 0.1215, 0.3433, 0.8557], ["O", 0.1094, 0.7829, 0.4265], ["O", 0.9499, 0.3067, 0.8882], ["O", 0.9989, 0.3364, 0.3435], ["O", 0.8703, 0.4589, 0.8224], ["O", 0.605, 0.1397, 0.3799], ["O", 0.2986, 0.1142, 0.6435], ["Al", 0.6807, 0.6327, 0.7083], ["O", 0.0758, 0.7437, 0.7883], ["Al", 0.9703, 0.8096, 0.4533], ["O", 0.9332, 0.6225, 0.3349], ["O", 0.1333, 0.7556, 0.6436], ["Sn", 0.946, 0.2579, 0.4831], ["O", 0.6653, 0.5238, 0.5154], ["O", 0.0045, 0.1155, 0.4873], ["O", 0.8163, 0.831, 0.4665], ["Sn", 0.8116, 0.207, 0.3644], ["Al", 0.2967, 0.2834, 0.3683], ["Al", 0.0111, 0.0752, 0.7676], ["O", 0.1098, 0.1388, 0.7093], ["O", 0.0177, 0.9473, 0.6141], ["O", 0.9745, 0.4845, 0.2274], ["O", 0.5977, 0.255, 0.4851], ["Al", 0.4746, 0.0875, 0.8317], ["O", 0.6369, 0.3635, 0.7198], ["O", 0.2785, 0.9415, 0.5641], ["Sn", 0.6457, 0.6875, 0.5017], ["O", 0.5929, 0.3102, 0.5984], ["O", 0.6142, 0.5178, 0.6484], ["O", 0.5793, 0.8573, 0.3967], ["O", 0.3451, 0.8954, 0.3646], ["O", 0.6919, 0.6831, 0.3452], ["Sn", 0.7436, 0.5161, 0.5921], ["O", 0.5833, 0.4295, 0.2857], ["O", 0.1737, 0.2208, 0.886], ["O", 0.3198, 0.4945, 0.5672], ["Sn", 0.5815, 0.2696, 0.3221], ["O", 0.1063, 0.9075, 0.3175], ["O", 0.6251, 0.2165, 0.7967], ["H", 0.488, 0.6318, 0.2134], ["H", 0.8915, 0.4077, 0.2151], ["H", 0.1859, 0.976, 0.299], ["H", 0.5805, 0.4296, 0.2473], ["H", 0.9217, 0.3643, 0.87], ["H", 0.6921, 0.2076, 0.8884], ["H", 0.5681, 0.207, 0.9165], ["H", 0.5874, 0.9524, 0.8394]]}, "definitions": "The barrier for holes is the channel's valence edge less the insulator's, and that for electrons is the insulator's conduction edge less the channel's. By our own rule, the glass's valence edge passes over one filled level for every 20 anions, which in oxides usually puts it 0.2 to 0.7 eV under the highest, and with nitrogen can put it further. Its conduction edge passes over up to as many empty levels that are spread over fewer than ten atoms.", "run_times": ["r²SCAN and HSE06 on the channel in our DFT code, 2 runs (3 to 12 atoms): 24 to 45 s each on 16 vCPUs (AMD EPYC, Intel Xeon).", "melt, quench and vibrations of the glass with PET-MAD, 6 runs (121 atoms): 2,527 to 3,013 s each on 4 vCPUs (AMD EPYC).", "r²SCAN relaxation of the glass in our DFT code, 6 runs (121 atoms): 102 to 208 s each on 16 vCPUs (AMD EPYC, Intel Xeon).", "levels of the glass in our DFT code, once with HSE06 and twice with dielectric-dependent PBE0, 6 runs (121 atoms): 276 to 430 s each on 16 vCPUs (AMD EPYC, Intel Xeon).", "melt and quench of the film with PET-MAD, 16 runs (144 atoms): 839 to 2,381 s each on 4 vCPUs (AMD EPYC, Intel Xeon).", "relaxation of the sheet on the film with PET-MAD and D3, 16 runs (180 atoms): 289 to 838 s each on 4 vCPUs (AMD EPYC, Intel Xeon).", "r²SCAN+rVV10 relaxation of the stack in our DFT code, 16 runs (180 atoms): 81 to 252 s each on 16 vCPUs (AMD EPYC, Intel Xeon)."]}